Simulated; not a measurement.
{"formula": "CeCr(BO3)2", "space_group": "R-3", "property": "magnetic ground state among collinear orders", "method": {"name": "r²SCAN+U (U = 1 eV on Ce and 1 eV on Cr)", "program": "dft", "known_error": "On oxides and halides with a U in our tests, it told rightly whether a magnet has a net moment or is an antiferromagnet in 158 of 184, missed measured ordered moments by 0.3 μB on average, and gave an order to 10 of 11 that really have none."}, "notes": ["The moments are spins alone, and a site's is that within a sphere whose radius is about 0.4 of its atom's shortest bond.", "The electrons with a U may settle in several states, and this is the lowest that a search found in this cell. The moment on Ce is the spin alone, without the orbital moment, which opposes the spin and is usually larger.", "In our tests on oxides, the gap in r²SCAN with a U missed measured ones by 0.5 eV on average, and was about as often too wide as too narrow."], "caution": "Some of these results are doubtful; see the notes after them.", "structure": {"cell": {"a": 4.851, "c": 16.059}, "sites": [["Ce", "3a", 0, 0, 0], ["Cr", "3b", 0, 0, 0.5], ["B", "6c", 0, 0, 0.2362], ["O", "18f", 0.0295, 0.41, 0.9068]], "relaxed_in": "r²SCAN+U (U = 1 eV on Ce and 1 eV on Cr)", "starting_structure": "a calculated one from the Alexandria database"}, "values": {"magnetic_order": "ferromagnetic", "kind_of_order_is_decided_in_this_method": true, "net_moment_μB_per_formula_unit": 4.0, "magnetisation_T": 0.43, "site_moments_μB": {"Ce": 0.97, "Cr": 2.47}, "list_of_orders": [{"order": "parallel spins", "energy_meV_per_magnetic_atom": 0}, {"order": "spins opposed in none of the Cr–Cr pairs at 4.85 Å, all at 6.04 Å and half of the Ce–Cr pairs at 3.87 Å", "energy_meV_per_magnetic_atom": 1.7}, {"order": "spins opposed in 2/3 of the Cr–Cr pairs at 4.85 Å, 2/3 at 6.04 Å and 1/3 of the Ce–Cr pairs at 3.87 Å", "energy_meV_per_magnetic_atom": 2.4}, {"order": "Ce opposed to Cr (spins opposed in none of the Cr–Cr pairs at 4.85 Å, none at 6.04 Å and all of the Ce–Cr pairs at 3.87 Å)", "energy_meV_per_magnetic_atom": 3.3}]}, "ground_state": {"method": "r²SCAN+U", "program": "dft", "energy_above_hull_meV_per_atom": 7}, "notes_on_the_results": {"notes": ["By their coarse meshes of k-points, the list's energies can be several meV off.", "This is the lowest state found from seven collinear starts. The list's distances and energies, per Ce or Cr atom, are from rougher runs with fewer k-points, on the structure relaxed from parallel spins. With the full k-points, and relaxed only where that promised a gain, the best other state lies 1.5 meV per Ce or Cr atom higher. The list leaves out further states, from +2.8 up."]}}